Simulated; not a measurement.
{"material": "amorphous SiO₂/largely crystalline HfO₂ with an oxide layer of 50% Ce and 50% Te", "family": "dipole layers between amorphous silica and largely crystalline hafnia", "design": {"dopant": "Ce", "codopant": "Te", "share": 50}, "added_cations_1e14_per_cm2": {"Ce": 3.63, "Te": 3.63}, "method": "Learned potentials made this structure. NEP89 quenched the two films, and PET-MAD relaxed them, and then, with every mass set to 25 u, melted the middle of the stack at 5000 K, held it at 3200 K for 4.5 ps, cooled it to 1400 K in 9 ps and then to 100 K, and relaxed it. r²SCAN at 500 eV (PAW, Γ point, dipole correction) then relaxed it for up to 12 steps, towards 0.12 eV/Å. Atoms tagged 0 stayed where the potentials put them, and those tagged 2 moved as one body. The undoped stacks' and crystalline oxides' values were calculated beforehand in the DFT code, with the same PAW files. A threshold shift is the vacuum step of a blank, which is the same stack with a layer of HfO₂, less this stack's.", "check_against_measurements": "This method missed its check: for six elements, differences between mean shifts were 0.32 V off, where 0.25 was allowed and predicting no change gives 0.44. That supports a large change's direction, and not its size. The other quantities are unchecked. No measured shift was compared for Ce. No measured shift was compared for Te.", "limits": "There is no silicon channel, gate metal or fixed charge, and the layer was put at the interface by hand. The potentials have no explicit long-range electrostatics. PET-MAD's energies favour large dipoles more than r²SCAN's do, so it probably exaggerates differences between layers. The slab's free faces can set its gap. The melt's height is fixed by an assumed volume for each oxide, which the added thickness mostly repeats.", "note": "This is one small glass. Its step scatters from glass to glass by 0.6 to 1.2 V, depending on the layer, so only the mean of many is a prediction. A state's shares are as the DFT code divides it among the atoms, and another division would give other shares.", "zero_of_the_shifts": "The blank only adds HfO₂ to HfO₂, which should shift nothing, yet its vacuum step lies 0.26 ± 0.05 V from that of the stack with no layer, for an unknown cause. So the zero of these shifts is unsure by about that much, and those from the blank were mostly more negative than the measured ones.", "threshold_shift_of_all_cells_V": {"mean": -0.607, "standard_error": 0.07, "cells": 121, "mean_from_the_stack_with_no_layer": -0.352}, "r2SCAN": {"vacuum_step_hafnia_less_silica_eV": -0.206, "slab_gap_eV": 1.735, "highest_filled_state_shares": {"Si": 0.0, "O": 0.9, "Hf": 0.04, "Ce": 0.01, "Te": 0.04}, "lowest_empty_state_shares": {"Si": 0.0, "O": 0.04, "Hf": 0.0, "Ce": 0.96, "Te": 0.0}, "threshold_shift_V": -1.334, "largest_force_left_eV_per_angstrom": 0.1, "dopants": {"Ce": {"effective_coordination_number": 4.49, "oxygen_bond_angstrom": 2.204, "share_of_its_oxygens_on_Si": 0.17, "share_of_its_oxygens_on_Hf": 0.78}, "Te": {"effective_coordination_number": 3.85, "oxygen_bond_angstrom": 2.004, "share_of_its_oxygens_on_Si": 0.29, "share_of_its_oxygens_on_Hf": 0.71}}, "Si_O_Si_bridges": 42, "oxygens_on_one_Si": 12, "O_O_bonds": 0}, "structure_from_the_learned_potentials": {"cell_angstrom": [10.5, 10.5, 30.0], "elements": "Si O Si O O O O Si Si Si O Si Si O O O O O Si O O O Si Si O O Si O O Si Si O Si O O O O O Si O O Si O O O O O Si Si O O O O Si Si O O O O O O Si Si O O O O Si O Si O O O Hf Hf O Hf Hf O Hf Hf O O O O O O O O O Hf Hf Hf O O O O O O O Hf Hf Hf Hf O O O O Hf O O O Hf O O Hf O O O O O Hf O O O O O Hf O O O O Hf O Hf Hf Hf Hf O O O O O Hf Ce O O Ce O O O O Ce O Te O Te O O O Te O O O O Te Ce O", "tags": "111110010000110110011101010101100001001110000101001011000001110010111011222111211211211111222111121211121212111112122212112122121112111112111221111111111111111111111111", "positions_angstrom": [[7.393, 6.571, 9.925], [8.157, 9.87, 14.865], [0.942, 3.818, 10.609], [1.235, 5.466, 10.781], [7.053, 0.667, 9.418], [4.228, 0.771, 6.024], [3.615, 0.023, 8.378], [3.594, 8.443, 11.82], [8.544, 1.323, 6.14], [1.654, 8.799, 6.644], [7.317, 7.693, 6.121], [6.32, 3.353, 6.176], [8.385, 3.964, 10.855], [7.33, 3.248, 9.871], [10.498, 6.438, 8.565], [8.489, 5.532, 10.49], [9.886, 3.391, 10.649], [3.289, 8.769, 6.475], [4.272, 9.977, 6.993], [9.42, 9.291, 12.577], [10.142, 5.994, 16.625], [8.502, 1.229, 12.485], [1.027, 1.058, 5.855], [6.373, 2.133, 9.178], [3.034, 5.487, 8.041], [4.922, 2.018, 9.902], [7.544, 6.204, 6.764], [3.248, 6.939, 11.307], [8.376, 9.32, 8.004], [4.646, 2.176, 11.495], [7.315, 2.268, 12.973], [3.107, 3.1, 7.15], [0.102, 6.146, 6.985], [7.594, 2.522, 5.591], [7.888, 10.376, 5.724], [7.044, 8.252, 12.978], [9.104, 5.886, 6.456], [1.35, 9.315, 8.186], [3.216, 7.887, 14.794], [9.511, 0.122, 10.222], [0.7, 0.686, 12.29], [2.081, 4.222, 7.685], [1.308, 1.248, 7.461], [0.946, 4.78, 6.678], [2.177, 1.953, 5.077], [6.762, 4.675, 16.58], [8.712, 1.345, 7.784], [6.437, 8.037, 11.506], [7.343, 9.203, 6.724], [6.665, 4.953, 6.183], [5.977, 1.684, 12.265], [1.139, 9.95, 5.597], [4.409, 3.738, 11.733], [2.084, 0.455, 11.412], [8.544, 0.18, 8.908], [5.803, 9.532, 7.116], [6.145, 2.661, 7.654], [0.892, 7.412, 6.336], [7.179, 6.339, 8.342], [7.883, 3.704, 12.382], [1.648, 3.233, 11.93], [9.601, 0.226, 11.876], [2.012, 0.276, 8.572], [4.918, 3.121, 5.339], [1.465, 3.629, 9.078], [10.025, 1.533, 5.495], [1.697, 0.991, 9.95], [8.426, 8.7, 13.757], [6.107, 6.486, 10.976], [3.613, 2.255, 5.85], [5.08, 8.901, 11.325], [3.376, 1.215, 12.024], [2.065, 9.604, 23.074], [9.071, 7.932, 24.204], [0.332, 5.496, 22.596], [0.629, 3.828, 17.291], [9.08, 2.598, 21.987], [7.347, 0.332, 19.851], [9.081, 4.506, 23.102], [3.795, 5.369, 18.77], [5.683, 7.483, 20.36], [7.322, 6.687, 24.332], [9.531, 7.26, 18.637], [7.363, 0.984, 21.819], [5.57, 1.54, 23.779], [8.733, 2.892, 16.779], [5.127, 6.968, 18.436], [1.891, 9.693, 19.085], [5.468, 4.429, 19.318], [2.071, 4.287, 19.21], [3.812, 0.205, 23.611], [7.314, 0.204, 23.623], [5.569, 7.941, 24.198], [3.881, 8.835, 20.45], [7.338, 6.332, 20.632], [9.036, 9.746, 19.382], [5.598, 9.958, 18.776], [3.824, 9.127, 24.914], [2.044, 6.779, 18.667], [9.072, 1.536, 23.795], [1.956, 7.74, 20.404], [9.178, 7.768, 16.584], [0.152, 0.318, 19.88], [3.832, 5.499, 22.595], [3.82, 3.602, 21.548], [2.071, 1.54, 23.777], [7.41, 0.693, 17.667], [2.06, 7.033, 22.398], [1.539, 2.412, 13.946], [3.809, 1.088, 21.781], [7.103, 8.894, 20.634], [9.071, 4.531, 19.13], [2.101, 2.619, 21.992], [5.582, 4.513, 23.092], [5.963, 1.875, 19.95], [0.311, 0.202, 23.622], [5.562, 7.032, 22.392], [3.822, 6.685, 24.335], [1.759, 1.854, 19.94], [0.317, 9.122, 24.923], [2.059, 8.579, 15.644], [5.707, 6.478, 16.502], [7.311, 9.125, 24.923], [0.5, 1.163, 17.888], [2.081, 4.51, 23.093], [0.322, 6.681, 24.341], [7.346, 3.594, 21.492], [7.337, 5.497, 22.594], [0.324, 3.565, 21.618], [0.357, 6.239, 20.64], [4.58, 7.858, 15.635], [5.571, 9.605, 23.062], [1.668, 10.094, 16.759], [10.212, 9.492, 16.725], [0.239, 5.517, 18.603], [9.019, 7.891, 20.443], [5.547, 2.567, 21.902], [2.068, 7.936, 24.203], [3.49, 3.13, 14.411], [1.722, 0.989, 15.39], [0.287, 1.015, 21.788], [9.075, 7.029, 22.396], [9.065, 9.6, 23.077], [5.314, 3.594, 15.511], [7.295, 3.601, 18.788], [8.978, 1.741, 20.0], [0.989, 4.246, 14.386], [3.442, 5.024, 13.096], [4.178, 4.899, 16.871], [3.515, 8.697, 13.401], [7.262, 7.651, 16.815], [9.077, 7.452, 14.546], [9.11, 0.953, 16.106], [3.626, 10.438, 17.446], [5.642, 0.166, 16.897], [2.434, 9.396, 11.17], [3.727, 0.016, 19.519], [5.219, 5.274, 14.412], [2.651, 6.449, 14.345], [0.322, 8.877, 20.856], [1.928, 6.644, 9.472], [7.625, 8.162, 10.35], [10.028, 2.231, 14.56], [3.815, 6.298, 20.684], [6.945, 2.523, 14.524], [1.874, 2.659, 18.115], [9.635, 4.275, 15.383], [5.23, 2.011, 16.891]]}, "structure_after_r2SCAN": {"cell_angstrom": [10.5, 10.5, 30.0], "elements": "Si O Si O O O O Si Si Si O Si Si O O O O O Si O O O Si Si O O Si O O Si Si O Si O O O O O Si O O Si O O O O O Si Si O O O O Si Si O O O O O O Si Si O O O O Si O Si O O O Hf Hf O Hf Hf O Hf Hf O O O O O O O O O Hf Hf Hf O O O O O O O Hf Hf Hf Hf O O O O Hf O O O Hf O O Hf O O O O O Hf O O O O O Hf O O O O Hf O Hf Hf Hf Hf O O O O O Hf Ce O O Ce O O O O Ce O Te O Te O O O Te O O O O Te Ce O", "tags": "111110010000110110011101010101100001001110000101001011000001110010111011222111211211211111222111121211121212111112122212112122121112111112111221111111111111111111111111", "positions_angstrom": [[7.377, 6.589, 9.917], [8.114, 9.874, 14.772], [0.91, 3.82, 10.554], [1.266, 5.449, 10.754], [7.067, 0.682, 9.434], [4.228, 0.771, 6.024], [3.615, 0.023, 8.378], [3.565, 8.497, 11.664], [8.544, 1.323, 6.14], [1.654, 8.799, 6.644], [7.317, 7.693, 6.121], [6.32, 3.353, 6.176], [8.354, 3.984, 10.834], [7.288, 3.278, 9.862], [10.498, 6.438, 8.565], [8.459, 5.562, 10.517], [9.847, 3.424, 10.581], [3.289, 8.769, 6.475], [4.272, 9.977, 6.993], [9.374, 9.259, 12.499], [10.074, 6.043, 16.427], [8.466, 1.203, 12.409], [1.027, 1.058, 5.855], [6.36, 2.134, 9.174], [3.034, 5.487, 8.041], [4.897, 1.982, 9.85], [7.544, 6.204, 6.764], [3.219, 6.98, 11.183], [8.376, 9.32, 8.004], [4.601, 2.191, 11.433], [7.299, 2.252, 12.917], [3.107, 3.1, 7.15], [0.102, 6.146, 6.985], [7.594, 2.522, 5.591], [7.888, 10.376, 5.724], [6.925, 8.362, 12.89], [9.104, 5.886, 6.456], [1.35, 9.315, 8.186], [3.171, 7.953, 14.602], [9.539, 0.112, 10.185], [0.672, 0.646, 12.248], [2.081, 4.222, 7.685], [1.308, 1.248, 7.461], [0.946, 4.78, 6.678], [2.177, 1.953, 5.077], [6.704, 4.699, 16.432], [8.712, 1.345, 7.784], [6.378, 8.096, 11.408], [7.343, 9.203, 6.724], [6.665, 4.953, 6.183], [5.944, 1.728, 12.2], [1.139, 9.95, 5.597], [4.33, 3.752, 11.597], [2.054, 0.48, 11.359], [8.544, 0.18, 8.908], [5.803, 9.532, 7.116], [6.145, 2.661, 7.654], [0.892, 7.412, 6.336], [7.179, 6.339, 8.342], [7.886, 3.699, 12.366], [1.603, 3.171, 11.84], [9.582, 0.2, 11.831], [2.012, 0.276, 8.572], [4.918, 3.121, 5.339], [1.438, 3.615, 9.042], [10.025, 1.533, 5.495], [1.68, 1.05, 9.913], [8.337, 8.71, 13.661], [6.069, 6.526, 10.935], [3.613, 2.255, 5.85], [5.034, 8.947, 11.123], [3.354, 1.214, 11.983], [1.994, 9.612, 22.841], [9.0, 7.94, 23.971], [0.261, 5.504, 22.362], [0.582, 3.858, 17.056], [9.013, 2.614, 21.765], [7.287, 0.346, 19.635], [9.009, 4.514, 22.868], [3.707, 5.388, 18.564], [5.62, 7.486, 20.136], [7.251, 6.695, 24.099], [9.451, 7.274, 18.437], [7.291, 1.002, 21.589], [5.498, 1.548, 23.545], [8.692, 2.967, 16.592], [5.044, 6.971, 18.217], [1.838, 9.743, 18.884], [5.369, 4.452, 19.147], [1.989, 4.299, 19.009], [3.741, 0.212, 23.378], [7.242, 0.212, 23.389], [5.497, 7.948, 23.964], [3.831, 8.876, 20.209], [7.266, 6.34, 20.388], [8.964, 9.764, 19.155], [5.557, 9.98, 18.549], [3.752, 9.134, 24.681], [1.983, 6.812, 18.444], [9.001, 1.544, 23.561], [1.898, 7.77, 20.19], [9.098, 7.815, 16.438], [0.079, 0.337, 19.676], [3.761, 5.507, 22.361], [3.744, 3.612, 21.316], [2.0, 1.548, 23.543], [7.344, 0.74, 17.445], [1.989, 7.041, 22.164], [1.506, 2.438, 13.852], [3.736, 1.084, 21.539], [7.026, 8.91, 20.412], [9.057, 4.538, 18.96], [2.023, 2.638, 21.773], [5.511, 4.521, 22.858], [5.896, 1.894, 19.726], [0.24, 0.21, 23.388], [5.491, 7.04, 22.158], [3.75, 6.693, 24.102], [1.671, 1.885, 19.729], [0.246, 9.13, 24.689], [2.001, 8.66, 15.412], [5.65, 6.492, 16.309], [7.24, 9.133, 24.69], [0.411, 1.197, 17.694], [2.01, 4.518, 22.86], [0.251, 6.689, 24.108], [7.278, 3.616, 21.258], [7.266, 5.504, 22.361], [0.251, 3.586, 21.396], [0.31, 6.265, 20.413], [4.52, 7.872, 15.45], [5.499, 9.613, 22.829], [1.607, 10.098, 16.614], [10.164, 9.506, 16.559], [0.181, 5.539, 18.399], [8.939, 7.923, 20.237], [5.475, 2.579, 21.67], [1.996, 7.944, 23.97], [3.482, 3.108, 14.287], [1.643, 1.028, 15.287], [0.21, 1.043, 21.566], [9.003, 7.037, 22.163], [8.994, 9.608, 22.844], [5.254, 3.587, 15.392], [7.228, 3.656, 18.617], [8.907, 1.755, 19.776], [1.02, 4.3, 14.226], [3.368, 5.027, 13.01], [4.111, 4.881, 16.679], [3.531, 8.779, 13.235], [7.178, 7.692, 16.644], [8.943, 7.414, 14.401], [9.072, 1.028, 15.969], [3.596, 10.383, 17.23], [5.6, 0.164, 16.686], [2.387, 9.431, 11.032], [3.687, 0.057, 19.298], [5.176, 5.276, 14.261], [2.568, 6.548, 14.116], [0.252, 8.901, 20.634], [1.937, 6.647, 9.447], [7.61, 8.185, 10.304], [9.988, 2.304, 14.391], [3.735, 6.332, 20.458], [6.92, 2.464, 14.465], [1.793, 2.682, 17.916], [9.597, 4.354, 15.176], [5.142, 1.99, 16.721]]}, "run_times": ["melt and quench of 2 cells with the learned potential PET-MAD, 64 runs (168 atoms): 3,313 to 7,117 s each on 4 vCPUs (AMD EPYC).", "r²SCAN relaxation, 127 runs (168 atoms): 425 to 18,325 s each on 16 vCPUs (AMD EPYC, Intel Xeon).", "HSE06 single point, 4 runs (168 atoms): 764 to 3,109 s each on 16 vCPUs (AMD EPYC, Intel Xeon)."]}